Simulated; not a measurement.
{"formula": "Sr4GeN4", "space_group": "C2/c", "property": "band gap under pressure", "method": {"name": "r²SCAN, from cells of slightly less and more volume with the shape and atoms relaxed, at 0 K", "program": "dft", "known_error": "In our tests of r²SCAN on nine mostly stiff crystals without moments, the gap's dE/d ln V was on average 1.0 eV from the measured one and its dE/dP 7 meV per GPa, though a soft crystal's error per GPa can be many times that."}, "notes": ["The remaining notes are on the crystal's structure and ground state.", "The gap in r²SCAN is typically 20 to 30% too narrow, by our tests."], "caution": "Some of these results are doubtful; see the notes after them.", "structure": {"cell": {"a": 6.715, "b": 11.905, "c": 8.501, "beta": 105.75}, "sites": [["Sr", "8f", 0.1488, 0.1128, 0.4424], ["Sr", "8f", 0.2348, 0.3538, 0.1332], ["Ge", "4e", 0, 0.6247, 0.25], ["N", "8f", 0.0474, 0.27, 0.5921], ["N", "8f", 0.2461, 0.4602, 0.8397]], "relaxed_in": "r²SCAN", "starting_structure": "a calculated one from the Materials Project"}, "values": {"gap_slope_with_pressure_meV_per_GPa": 43.9, "gap_slope_with_log_volume_eV": -3.39, "least_direct_gap_slope_with_log_volume_eV": -3.89, "hydrostatic_bulk_modulus_GPa": 77.3}, "ground_state": {"method": "r²SCAN", "program": "dft", "energy_above_hull_meV_per_atom": 24, "band_gap_eV": 1.41, "magnetic_order": "none"}, "notes_on_the_results": {"notes": ["With 2% less and more volume (steps of 0.02 in ln V), and the shape and atoms relaxed, the pressure changes by +1.62 and −1.47 GPa, which is a bulk modulus of 77.3 GPa. Each 1% of volume changes a by 0.36%, b by 0.35% and c by 0.29%, and the angles too.", "The r²SCAN gap changes by +68 meV when squeezed and by −67 meV when stretched, so dE/d ln V is −3.39 eV and dE/dP is 43.9 meV per GPa.", "The least direct gap changes by +78 meV when squeezed and by −77 meV when stretched, so its dE/d ln V is −3.89 eV and its dE/dP is 50.4 meV per GPa.", "Its elastic constants didn't settle whether the structure is mechanically stable, and these results are for it with its symmetry kept.", "The remaining notes are on the crystal's structure and ground state.", "The crystal lies 24 meV per atom above another structure of this formula, one from OQMD in space group P2_1/c."]}, "run_times": {"this_property": ["r²SCAN relaxation in a fixed cell, 7 runs (18 atoms, 120 k-points): from 14 s (2 steps) to 27 s (4 steps) on 16 vCPUs (AMD EPYC), summing to 2.4 min.", "r²SCAN single point with band energies, 3 runs (18 atoms, 30 k-points): from 7 s to 10 s (both of those: bands at 45 k-points) on 16 vCPUs (AMD EPYC), summing to 26 s.", "Together these used 45 vCPU-minutes."]}}